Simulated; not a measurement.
{"material": "LaScO₃/Sr₀.₅Pb₀.₅ZrO₃ on LaScO₃(001)", "family": "junctions of perovskite oxides", "design": {"substrate": "LaScO3", "face": "001", "first": "LaScO3", "second": "Sr0.5Pb0.5ZrO3"}, "junction": "LaScO₃/Sr₀.₅Pb₀.₅ZrO₃ on LaScO₃(001)", "structure": "perovskite", "substrate": "LaScO₃", "face": "(001)", "method": {"program": "dft", "version": "0.2.0 for most permittivities and relaxations of superlattices", "settings": "PAW at 520 eV. Each layer is relaxed in r²SCAN as a strained bulk crystal. Its band edges are those of a dielectric-dependent hybrid, which is PBE0 with its share of exact exchange set once to the inverse of the layer's electronic permittivity in r²SCAN. r²SCAN adds the shifts from a finer k-mesh and from spin–orbit coupling. The potentials at the atoms of an r²SCAN superlattice line up the two layers, whose middles are held while the interfaces relax, and the barriers are the mean of its two interfaces'."}, "check_against_measurements": {"summary": "The barrier for holes was compared with five measured junctions (Schafranek et al., 2011; Treske et al., 2015; Baniecki et al., 2017; Kim et al., 2019; Hoffmann et al., 2026), which are too few for a verdict. Two of the five are photoemission values that their authors think 0.3 and 0.4 eV too small, and two more junctions were left out since laboratories disagree. Its mean error was 0.58 eV in a value, more than the measured values' mean size of 0.34 eV, and 0.43 eV in a change between two junctions, which beats predicting no change (0.73 eV) only through one of the five. Two barriers calculated as 1.1 eV were measured as 0.16 and 0.30 eV, and one calculated as −0.54 eV as 0.15 eV. HSE06, which hadn't been chosen beforehand, did better on the same five, with 0.37 eV in a value and 0.16 eV in a change. The barrier for electrons did worse than predicting no change, with a mean error of 1.2 eV on six junctions, whose values were derived from valence offsets and gaps, or from tunnelling fits that their authors call underestimates (Kim et al., 2017 and 2019; Cho et al., 2021). Alloys and the gaps are unchecked.", "properties": {"barrier for holes": {"bar": "missed, with too few cases, an error in a change of 0.43 eV, against a bar of 0.35 and 0.73 for predicting no change, and an error in a value of 0.58 eV, against a bar of 0.17", "least_change_taken_as_resolved": "0.75 eV"}}, "failed": {"barrier for electrons": "an error in a change of 0.83 eV, against a bar of 0.13 and 0.27 for predicting no change"}}, "warnings": "An alloy is one small ordered cell, the interfaces are undoped, and the atoms don't vibrate. Whether a layer could be grown, or would relax its strain, separate or take another structure, is untested. Each bulk layer keeps a centre of inversion, so a ferroelectric is calculated unpolarised. The superlattice's free planes can polarise. In five junctions with a titanate, barring their moves in the plane changed the r²SCAN line-up by up to 0.05 eV. Relaxed in the DFT code's r²SCAN, eleven alloys' lattice constants lay from 0.1% below to 0.8% above the interpolated ones, so an alloy's strains can be out by that much. Two B cations in equal amounts are in rock-salt order, whose gap may be far from a random alloy's. The layers share an AO plane at one interface and a BO₂ plane at the other, and the barriers are the mean of the two. Those planes leave no charge even where the cations' valences differ, so any electron gas is left out.", "definitions": "The barrier for electrons is the second layer's conduction edge less the first's, and that for holes is the first's valence edge less the second's. Of the four methods, the last is the result, and the only one that the check against measurements speaks of. The substrate only sets the lattice in the plane. Strain is positive under tension, against a lattice that in an alloy is interpolated linearly between calculated ones.", "barriers_from_the_first_layer_into_the_second_eV": {"r²SCAN": {"electrons": -0.618, "holes": -0.543}, "HSE06": {"electrons": -0.966, "holes": -0.796}, "dielectric-dependent hybrid": {"electrons": -0.991, "holes": -0.854}, "that hybrid with spin–orbit coupling": {"electrons": -1.152, "holes": -0.851}}, "calculated_alignment": "straddling (type I)", "layers": [{"material": "LaScO₃", "is_an_ordered_model_of_an_alloy": false, "strains_along_the_cell_vectors_in_the_plane_percent": [0.0, 0.0], "principal_strains_in_the_plane_percent": [0.0, 0.0], "strain_along_the_growth_percent": -0.12, "mean_bonds_A": {"Sc–O": 2.104}, "mean_B_O_B_angles_degrees": {"in the plane": 149.3, "across the plane": 147.5}, "electronic_permittivity_r2scan": 4.64, "share_of_exact_exchange": 0.216, "orbitals_of_the_edges_r2scan": {"valence": {"O 2p": 0.96, "La 5p": 0.011, "La 5d": 0.019, "La 4f": 0.006}, "conduction": {"O 2p": 0.022, "Sc 3d": 0.63, "La 5d": 0.099, "La 4f": 0.249}}, "gap_eV": {"r²SCAN": 4.437, "HSE06": 5.776, "dielectric-dependent hybrid": 6.172, "that hybrid with spin–orbit coupling": 6.168}, "structure_before_relaxing_A": {"symbols": ["O", "O", "O", "O", "O", "O", "O", "O", "O", "O", "O", "O", "Sc", "Sc", "Sc", "Sc", "La", "La", "La", "La"], "cell": [[5.733, 0.0, 0.0], [0.0, 5.733, 0.0], [0.0, 0.0, 8.107]], "positions": [[1.289925, 1.576575, -0.202692], [4.156425, 1.289925, 0.202692], [1.576575, 4.443075, -0.202692], [4.443075, 4.156425, 0.202692], [0.286626, 0.0, 2.02675], [2.579874, 2.8665, 2.02675], [1.289925, 1.576575, 4.256192], [4.156425, 1.289925, 3.850808], [1.576575, 4.443075, 4.256192], [4.443075, 4.156425, 3.850808], [-0.286626, 0.0, 6.08025], [3.153126, 2.8665, 6.08025], [0.0, 0.0, 0.0], [2.8665, 2.8665, 0.0], [0.0, 0.0, 4.0535], [2.8665, 2.8665, 4.0535], [2.8665, 0.0, 2.02675], [0.0, 2.8665, 2.02675], [2.8665, 0.0, 6.08025], [0.0, 2.8665, 6.08025]]}, "structure_after_relaxing_A": {"symbols": ["O", "O", "O", "O", "O", "O", "O", "O", "O", "O", "O", "O", "Sc", "Sc", "Sc", "Sc", "La", "La", "La", "La"], "cell": [[5.733, 0.0, 0.0], [0.0, 5.733, 0.0], [0.0, 0.0, 8.097501]], "positions": [[1.182107, 1.69116, 7.6738], [4.048607, 1.17534, 0.423701], [1.684393, 4.55766, 7.6738], [4.550893, 4.04184, 0.423701], [0.56364, 0.175148, 2.024375], [2.30286, 3.041648, 2.024375], [1.182107, 1.69116, 4.472452], [4.048607, 1.17534, 3.625049], [1.684393, 4.55766, 4.472452], [4.550893, 4.04184, 3.625049], [5.16936, -0.175148, 6.073126], [3.43014, 2.691352, 6.073126], [0.0, 0.0, -0.0], [2.8665, 2.8665, -0.0], [0.0, 0.0, 4.048751], [2.8665, 2.8665, 4.048751], [2.921745, -0.229547, 2.024375], [-0.055245, 2.636953, 2.024375], [2.811255, 0.229547, 6.073126], [0.055245, 3.096047, 6.073126]]}}, {"material": "Sr₀.₅Pb₀.₅ZrO₃", "is_an_ordered_model_of_an_alloy": true, "strains_along_the_cell_vectors_in_the_plane_percent": [-1.65, -1.65], "principal_strains_in_the_plane_percent": [-1.65, -1.65], "strain_along_the_growth_percent": 1.42, "mean_bonds_A": {"Zr–O": 2.094}, "mean_B_O_B_angles_degrees": {"in the plane": 154.2, "across the plane": 159.8}, "electronic_permittivity_r2scan": 5.04, "share_of_exact_exchange": 0.198, "orbitals_of_the_edges_r2scan": {"valence": {"O 2p": 0.753, "Pb 6s": 0.239}, "conduction": {"O 2s": 0.005, "O 2p": 0.015, "Zr 4d": 0.941, "Pb 6p": 0.038}}, "gap_eV": {"r²SCAN": 3.277, "HSE06": 4.013, "dielectric-dependent hybrid": 4.327, "that hybrid with spin–orbit coupling": 4.166}, "structure_before_relaxing_A": {"symbols": ["O", "O", "O", "O", "O", "O", "O", "O", "O", "O", "O", "O", "Zr", "Zr", "Zr", "Zr", "Sr", "Pb", "Sr", "Pb"], "cell": [[5.733, 0.0, 0.0], [0.0, 5.733, 0.0], [0.0, 0.0, 8.325543]], "positions": [[1.289925, 1.576575, -0.20815], [4.156425, 1.289925, 0.20815], [1.576575, 4.443075, -0.20815], [4.443075, 4.156425, 0.20815], [0.286634, 0.0, 2.081386], [2.579866, 2.8665, 2.081386], [1.289925, 1.576575, 4.370921], [4.156425, 1.289925, 3.954622], [1.576575, 4.443075, 4.370921], [4.443075, 4.156425, 3.954622], [-0.286634, 0.0, 6.244157], [3.153134, 2.8665, 6.244157], [0.0, 0.0, 0.0], [2.8665, 2.8665, 0.0], [0.0, 0.0, 4.162771], [2.8665, 2.8665, 4.162771], [2.8665, 0.0, 2.081386], [0.0, 2.8665, 2.081386], [2.8665, 0.0, 6.244157], [0.0, 2.8665, 6.244157]]}, "structure_after_relaxing_A": {"symbols": ["O", "O", "O", "O", "O", "O", "O", "O", "O", "O", "O", "O", "Zr", "Zr", "Zr", "Zr", "Sr", "Pb", "Sr", "Pb"], "cell": [[5.733, 0.0, 0.0], [0.0, 5.733, 0.0], [0.0, 0.0, 8.359822]], "positions": [[1.195877, 1.672248, 8.032032], [4.015127, 1.151502, 0.222963], [1.717873, 4.581498, 8.136858], [4.537123, 4.060752, 0.327789], [0.359919, 0.091208, 2.089955], [2.496096, 2.908743, 2.089955], [1.195877, 1.672248, 4.5077], [4.015127, 1.151502, 3.956947], [1.717873, 4.581498, 4.402874], [4.537123, 4.060752, 3.852122], [5.373081, -0.091208, 6.269866], [3.236904, 2.824257, 6.269866], [-0.0, -0.0, -0.0], [2.8665, 2.8665, -0.0], [-0.0, -0.0, 4.179911], [2.8665, 2.8665, 4.179911], [2.894385, -0.150186, 2.089955], [0.000993, 2.762067, 2.089955], [2.838615, 0.150186, 6.269866], [-0.000993, 2.970933, 6.269866]]}}], "superlattice": {"thicknesses_A": {"LaScO₃": 22.3, "Sr₀.₅Pb₀.₅ZrO₃": 27.2}, "atoms_held": [1, 3, 6, 8, 11, 14, 17, 20, 23, 26, 29, 31, 34, 36, 39, 42, 45, 48, 51, 53, 56, 59, 63, 66, 70, 73, 76, 79, 82, 85, 89, 92, 95, 98, 102, 105, 108, 111, 115, 118], "structure_before_relaxing_A": {"symbols": ["O", "O", "O", "O", "O", "O", "O", "O", "O", "O", "O", "O", "O", "O", "O", "O", "O", "O", "O", "O", "O", "O", "O", "O", "O", "O", "O", "O", "O", "O", "O", "O", "O", "Sc", "Sc", "Sc", "Sc", "Sc", "Sc", "Sc", "Sc", "Sc", "Sc", "Sc", "La", "La", "La", "La", "La", "La", "La", "La", "La", "La", "La", "O", "O", "O", "O", "O", "O", "O", "O", "O", "O", "O", "O", "O", "O", "O", "O", "O", "O", "O", "O", "O", "O", "O", "O", "O", "O", "O", "O", "O", "O", "O", "O", "O", "O", "O", "O", "O", "O", "O", "Zr", "Zr", "Zr", "Zr", "Zr", "Zr", "Zr", "Zr", "Zr", "Zr", "Zr", "Zr", "Zr", "Sr", "Sr", "Sr", "Pb", "Pb", "Pb", "Sr", "Sr", "Sr", "Sr", "Pb", "Pb", "Pb"], "cell": [[5.733, 0.0, 0.0], [0.0, 5.733, 0.0], [0.0, 0.0, 49.437549]], "positions": [[1.182107, 1.69116, 49.013848], [1.182107, 1.69116, 7.6738], [1.182107, 1.69116, 15.771301], [4.048607, 1.17534, 8.521202], [4.048607, 1.17534, 16.618703], [1.684393, 4.55766, 49.013848], [1.684393, 4.55766, 7.6738], [1.684393, 4.55766, 15.771301], [4.550893, 4.04184, 8.521202], [4.550893, 4.04184, 16.618703], [0.56364, 0.175148, 2.024375], [0.56364, 0.175148, 10.121876], [0.56364, 0.175148, 18.219377], [2.30286, 3.041648, 2.024375], [2.30286, 3.041648, 10.121876], [2.30286, 3.041648, 18.219377], [1.182107, 1.69116, 4.472452], [1.182107, 1.69116, 12.569953], [1.182107, 1.69116, 20.667454], [4.048607, 1.17534, 3.625049], [4.048607, 1.17534, 11.72255], [4.048607, 1.17534, 19.820051], [1.684393, 4.55766, 4.472452], [1.684393, 4.55766, 12.569953], [1.684393, 4.55766, 20.667454], [4.550893, 4.04184, 3.625049], [4.550893, 4.04184, 11.72255], [4.550893, 4.04184, 19.820051], [5.16936, 5.557852, 6.073126], [5.16936, 5.557852, 14.170627], [3.43014, 2.691352, 6.073126], [3.43014, 2.691352, 14.170627], [3.43014, 2.691352, 22.268128], [-0.0, -0.0, -0.0], [-0.0, -0.0, 8.097501], [-0.0, -0.0, 16.195002], [2.8665, 2.8665, 8.097501], [2.8665, 2.8665, 16.195002], [-0.0, -0.0, 4.048751], [-0.0, -0.0, 12.146252], [-0.0, -0.0, 20.243753], [2.8665, 2.8665, 4.048751], [2.8665, 2.8665, 12.146252], [2.8665, 2.8665, 20.243753], [2.921745, 5.503453, 2.024375], [2.921745, 5.503453, 10.121876], [2.921745, 5.503453, 18.219377], [5.677755, 2.636953, 2.024375], [5.677755, 2.636953, 10.121876], [5.677755, 2.636953, 18.219377], [2.811255, 0.229547, 6.073126], [2.811255, 0.229547, 14.170627], [0.055245, 3.096047, 6.073126], [0.055245, 3.096047, 14.170627], [0.055245, 3.096047, 22.268128], [1.195877, 1.672248, 24.030294], [1.195877, 1.672248, 32.390116], [1.195877, 1.672248, 40.749938], [4.015127, 1.151502, 24.581047], [4.015127, 1.151502, 32.940869], [4.015127, 1.151502, 41.300691], [4.015127, 1.151502, 0.222963], [1.717873, 4.581498, 24.13512], [1.717873, 4.581498, 32.494942], [1.717873, 4.581498, 40.854764], [4.537123, 4.060752, 24.685873], [4.537123, 4.060752, 33.045695], [4.537123, 4.060752, 41.405517], [4.537123, 4.060752, 0.327789], [0.359919, 0.091208, 26.448039], [0.359919, 0.091208, 34.807861], [0.359919, 0.091208, 43.167683], [2.496096, 2.908743, 26.448039], [2.496096, 2.908743, 34.807861], [2.496096, 2.908743, 43.167683], [1.195877, 1.672248, 28.865784], [1.195877, 1.672248, 37.225606], [1.195877, 1.672248, 45.585428], [4.015127, 1.151502, 28.315031], [4.015127, 1.151502, 36.674853], [4.015127, 1.151502, 45.034675], [1.717873, 4.581498, 28.760958], [1.717873, 4.581498, 37.12078], [1.717873, 4.581498, 45.480602], [4.537123, 4.060752, 28.210206], [4.537123, 4.060752, 36.570028], [4.537123, 4.060752, 44.92985], [5.373081, 5.641792, 22.268128], [5.373081, 5.641792, 30.62795], [5.373081, 5.641792, 38.987772], [5.373081, 5.641792, 47.347594], [3.236904, 2.824257, 30.62795], [3.236904, 2.824257, 38.987772], [3.236904, 2.824257, 47.347594], [-0.0, -0.0, 24.358084], [-0.0, -0.0, 32.717906], [-0.0, -0.0, 41.077728], [2.8665, 2.8665, 24.358084], [2.8665, 2.8665, 32.717906], [2.8665, 2.8665, 41.077728], [2.8665, 2.8665, 0.0], [-0.0, -0.0, 28.537995], [-0.0, -0.0, 36.897817], [-0.0, -0.0, 45.257639], [2.8665, 2.8665, 28.537995], [2.8665, 2.8665, 36.897817], [2.8665, 2.8665, 45.257639], [2.894385, 5.582814, 26.448039], [2.894385, 5.582814, 34.807861], [2.894385, 5.582814, 43.167683], [0.000993, 2.762067, 26.448039], [0.000993, 2.762067, 34.807861], [0.000993, 2.762067, 43.167683], [2.838615, 0.150186, 22.268128], [2.838615, 0.150186, 30.62795], [2.838615, 0.150186, 38.987772], [2.838615, 0.150186, 47.347594], [5.732007, 2.970933, 30.62795], [5.732007, 2.970933, 38.987772], [5.732007, 2.970933, 47.347594]]}, "structure_after_relaxing_A": {"symbols": ["O", "O", "O", "O", "O", "O", "O", "O", "O", "O", "O", "O", "O", "O", "O", "O", "O", "O", "O", "O", "O", "O", "O", "O", "O", "O", "O", "O", "O", "O", "O", "O", "O", "Sc", "Sc", "Sc", "Sc", "Sc", "Sc", "Sc", "Sc", "Sc", "Sc", "Sc", "La", "La", "La", "La", "La", "La", "La", "La", "La", "La", "La", "O", "O", "O", "O", "O", "O", "O", "O", "O", "O", "O", "O", "O", "O", "O", "O", "O", "O", "O", "O", "O", "O", "O", "O", "O", "O", "O", "O", "O", "O", "O", "O", "O", "O", "O", "O", "O", "O", "O", "Zr", "Zr", "Zr", "Zr", "Zr", "Zr", "Zr", "Zr", "Zr", "Zr", "Zr", "Zr", "Zr", "Sr", "Sr", "Sr", "Pb", "Pb", "Pb", "Sr", "Sr", "Sr", "Sr", "Pb", "Pb", "Pb"], "cell": [[5.733, 0.0, 0.0], [0.0, 5.733, 0.0], [0.0, 0.0, 49.437549]], "positions": [[1.170739, 1.727253, 49.203861], [1.182107, 1.69116, 7.6738], [1.179298, 1.692545, 15.767923], [4.048607, 1.17534, 8.521202], [4.04308, 1.171254, 16.620214], [1.790728, 4.649159, 49.200378], [1.684393, 4.55766, 7.6738], [1.683582, 4.558707, 15.771245], [4.550893, 4.04184, 8.521202], [4.55009, 4.043217, 16.627606], [0.538313, 0.167119, 2.034576], [0.56364, 0.175148, 10.121876], [0.555973, 0.177288, 18.219184], [2.336887, 3.017934, 2.029881], [2.30286, 3.041648, 10.121876], [2.311449, 3.029767, 18.213889], [1.183271, 1.698378, 4.462535], [1.182107, 1.69116, 12.569953], [1.13977, 1.710183, 20.626759], [4.056102, 1.187302, 3.634802], [4.048607, 1.17534, 11.72255], [4.048814, 1.186878, 19.828761], [1.69369, 4.565421, 4.464257], [1.684393, 4.55766, 12.569953], [1.607612, 4.489988, 20.614077], [4.555363, 4.041195, 3.643708], [4.550893, 4.04184, 11.72255], [4.526347, 4.046353, 19.866939], [5.1706, 5.558322, 6.076303], [5.16936, 5.557852, 14.170627], [3.431054, 2.691733, 6.078053], [3.43014, 2.691352, 14.170627], [3.382503, 2.769481, 22.316411], [0.031745, -0.04788, -0.027897], [0.0, 0.0, 8.097501], [-0.002658, 0.003109, 16.197514], [2.8665, 2.8665, 8.097501], [2.866507, 2.866021, 16.197149], [-0.003687, -0.004012, 4.051501], [0.0, 0.0, 12.146252], [0.006209, 0.005802, 20.239922], [2.878451, 2.876717, 4.066695], [2.8665, 2.8665, 12.146252], [2.837207, 2.854473, 20.237443], [2.902998, 5.538469, 2.028229], [2.921745, 5.503453, 10.121876], [2.91732, 5.505714, 18.231095], [5.68273, 2.616411, 2.04204], [5.677755, 2.636953, 10.121876], [5.675585, 2.646332, 18.236327], [2.813226, 0.230387, 6.078631], [2.811255, 0.229547, 14.170627], [0.056714, 3.095585, 6.076214], [0.055245, 3.096047, 14.170627], [0.041625, 3.11448, 22.175859], [1.159831, 1.693556, 23.920837], [1.195877, 1.672248, 32.390116], [1.186806, 1.679224, 40.752563], [3.978236, 1.126337, 24.644971], [4.015127, 1.151502, 32.940869], [4.017539, 1.158397, 41.299689], [4.093458, 1.251971, 0.430391], [1.627113, 4.501427, 24.004564], [1.717873, 4.581498, 32.494942], [1.717604, 4.586544, 40.846163], [4.544664, 4.036216, 24.659568], [4.537123, 4.060752, 33.045695], [4.527895, 4.067609, 41.398444], [4.511364, 4.101558, 0.465238], [0.386574, 0.019369, 26.440169], [0.359919, 0.091208, 34.807861], [0.366411, 0.126633, 43.163702], [2.486399, 2.945209, 26.441665], [2.496096, 2.908743, 34.807861], [2.480475, 2.910204, 43.157019], [1.209067, 1.66085, 28.863167], [1.195877, 1.672248, 37.225606], [1.200726, 1.675258, 45.535286], [4.021763, 1.153937, 28.305189], [4.015127, 1.151502, 36.674853], [4.044733, 1.187406, 44.97894], [1.714059, 4.573155, 28.779447], [1.717873, 4.581498, 37.12078], [1.725735, 4.592648, 45.47329], [4.535249, 4.06471, 28.199166], [4.537123, 4.060752, 36.570028], [4.499437, 4.098513, 44.930971], [5.281817, 5.561382, 22.324176], [5.371003, 5.628212, 30.623738], [5.373081, 5.641792, 38.987772], [5.371638, 5.905444, 47.337047], [3.243988, 2.824286, 30.625266], [3.236904, 2.824257, 38.987772], [3.201937, 2.751052, 47.340271], [-0.023213, 0.041987, 24.34642], [0.0, 0.0, 32.717906], [-0.001722, -0.010923, 41.078776], [2.873453, 2.858906, 24.332428], [2.8665, 2.8665, 32.717906], [2.865056, 2.86861, 41.074195], [2.850881, 2.889528, -0.041375], [0.006367, 0.01059, 28.531486], [0.0, 0.0, 36.897817], [-0.00203, -0.043413, 45.265996], [2.861472, 2.864418, 28.533046], [2.8665, 2.8665, 36.897817], [2.868667, 2.862733, 45.230889], [2.898031, 5.565939, 26.475995], [2.894385, 5.582814, 34.807861], [2.894899, 5.583513, 43.159183], [-0.014631, 2.84162, 26.442154], [0.000993, 2.762067, 34.807861], [0.004075, 2.689416, 43.167966], [2.815626, 0.181975, 22.214252], [2.839515, 0.152315, 30.631922], [2.838615, 0.150186, 38.987772], [2.844313, 0.131389, 47.310521], [5.728961, 2.988596, 30.631454], [5.732007, 2.970933, 38.987772], [5.743879, 2.681876, 47.354868]]}}, "run_times": ["r²SCAN relaxation of a strained layer in the DFT code, 4 runs (20 atoms): 45 to 66 s each on 16 vCPUs (AMD EPYC, Intel Xeon).", "r²SCAN bands and permittivity of a strained layer in the DFT code, 2 runs (20 atoms): 61 to 113 s each on 16 vCPUs (AMD EPYC).", "r²SCAN, HSE06, dielectric-dependent hybrid and spin–orbit levels of a strained layer in the DFT code, 2 runs (20 atoms): 133 to 135 s each on 16 vCPUs (AMD EPYC).", "r²SCAN relaxation of the superlattice (120 atoms): 249 s on 16 vCPUs (AMD EPYC)."]}